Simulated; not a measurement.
{"formula": "Y2Rh3CuGe4", "space_group": "P-4m2", "property": "plasma frequency and Fermi velocity", "method": {"name": "r²SCAN", "program": "The DFT code and BoltzTraP2 26.3.1", "known_error": "In our tests on 28 metals, its plasma frequencies missed the measured ones by 13% in the median and were mostly too high, most of all in the magnets Fe and FeSn, at 1.7 and 2.6 times the measured."}, "notes": ["BoltzTraP2 interpolated the bands from 720 irreducible k-points. The sums over the Fermi surface are at 300 K, without spin–orbit coupling. The plasma frequency is Drude's, unscreened. All electrons are taken to have one mean free path λ, which isn't calculated. Correlations that make electrons heavier are left out."], "values": {"plasma_frequency_eV": 4.39, "rms_fermi_velocity_1e5_m_per_s": 4.83, "resistivity_times_mean_free_path_1e-16_ohm_m2": 13.2, "lowest_plasma_frequency_eV": 3.14, "highest_plasma_frequency_eV": 4.9, "resistivity_times_mean_free_path_along_best_axis_1e-16_ohm_m2": 10.7, "resistivity_times_mean_free_path_along_worst_axis_1e-16_ohm_m2": 24.3}, "structure": {"cell": {"a": 4.179, "c": 10.013}, "sites": [["Y", "2g", 0, 0.5, 0.2531], ["Rh", "1a", 0, 0, 0], ["Rh", "2g", 0, 0.5, 0.6278], ["Cu", "1b", 0.5, 0.5, 0], ["Ge", "1c", 0.5, 0.5, 0.5], ["Ge", "1d", 0, 0, 0.5], ["Ge", "2g", 0, 0.5, 0.8681]], "relaxed_in": "r²SCAN", "starting_structure": "a calculated one from the Alexandria database"}, "ground_state": {"method": "r²SCAN", "program": "dft", "energy_above_hull_meV_per_atom": 82, "magnetic_order": "none"}, "notes_on_the_results": {"notes": ["The plasma frequency is 4.90 eV in the ab plane and 3.14 along c, with a root mean square of 4.39. On their own k-mesh, these sums have 0.55 states per eV and atom at the Fermi level.", "The resistivity times λ is 10.7 × 10⁻¹⁶ Ω m² in the ab plane and 24.3 along c, with a harmonic mean of 13.2."]}, "run_times": {"this_property": ["r²SCAN single point with band energies (10 atoms, 256 k-points, bands at 56 k-points): 42 s on 4 vCPUs (Intel Xeon).", "r²SCAN single point with band energies, 6 runs (10 atoms, 256 k-points): from 15 s (bands at 300 k-points) to 43 s (bands at 320 k-points) on 16 vCPUs, summing to 2.4 min.", "BoltzTraP2, band interpolation and Boltzmann transport, 4 runs (10 atoms, 8 bands): from 5 s (56 irreducible k-points) to 8 s (720 irreducible k-points) on 4 vCPUs (Intel Xeon), summing to 24 s.", "Together these used 43 vCPU-minutes."]}}